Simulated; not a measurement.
{"formula": "SI2O6", "space_group": "C2/c", "property": "point defect", "of": {"defect": "N on O's site", "site": ["O", "8f", 0.2159, 0.4902, 0.1417]}, "method": {"name": "HSE06 supercell at one k-point, with the atoms held where r²SCAN+rVV10 left them after a search in PBEsol, and corrected for its size", "program": "VASP 6.6.1, with our DFT code for the band gap and the permittivities, and pydefect 0.10.1 for the correction"}, "notes": ["Only the nearest neighbours are listed, so longer bonds may be left out.", "The remaining notes are on the crystal's structure and ground state.", "The gap in r²SCAN+rVV10 is typically 20 to 30% too narrow, by our tests."], "caution": "Some of these results are doubtful; see the notes after them.", "values": {"host_band_gap_eV": 3.08, "stable_charges": [1, 0, -1], "transition_levels": [{"charges": "+1/0", "above_valence_band_eV": 0.46, "below_conduction_band_eV": 2.62}, {"charges": "0/-1", "above_valence_band_eV": 1.39, "below_conduction_band_eV": 1.7}]}, "structure": {"cell": {"a": 15.198, "b": 4.681, "c": 9.826, "beta": 125.14}, "sites": [["S", "4e", 0, 0.1852, 0.25], ["I", "8f", 0.1635, 0.2898, 0.7531], ["O", "8f", 0.0215, 0.3615, 0.1471], ["O", "8f", 0.0947, 0.0025, 0.3686], ["O", "8f", 0.2159, 0.4902, 0.1417]], "relaxed_in": "r²SCAN+rVV10", "starting_structure": "a calculated one from the Materials Project"}, "ground_state": {"method": "r²SCAN+rVV10", "program": "our DFT code", "energy_above_hull_meV_per_atom": 0, "magnetic_order": "none"}, "notes_on_the_results": {"notes": ["Charges from +1 to −1 were calculated, in a supercell of 54 atoms whose images lie 9.8 Å apart. There, at one mean-value k-point, away from Γ, VASP relaxed eleven defect structures with PBEsol, and then, with r²SCAN+rVV10, the best at each charge that the defect held. A relaxation stops, often at its first step in the second functional, once it is predicted to gain under 4 meV more in the first or 8 meV in the second, and that gain is counted. One that runs out of steps may have up to 50 meV left. The size correction (after Kumagai and Oba) uses a static permittivity of 4 to 47 by axis. Of three sites it is on the one that is lowest at a charge of −1, by 0.53 and 0.61 eV in PBEsol. Its other charges were started only there, and on another site its levels may differ.", "VASP then ran HSE06 on three of the defect's structures and on the perfect cell, with the atoms held. Those are the states that were stable in r²SCAN or might become so, and the hybrid hasn't tested any other charge. The valence-band top is the perfect cell's highest level, moved by r²SCAN's step from its k-point to the true top, and the gap of 3.1 eV is HSE06's by our DFT code. These values leave out spin–orbit coupling, which narrows the ground state's gap by 0.10 eV.", "As the Fermi level rises through the gap, the defect's charge goes from +1 to 0, then −1. (+1/0) lies 0.46 eV above the valence-band top and 2.62 eV below the conduction-band bottom. (0/−1) lies 1.39 eV above the valence-band top and 1.70 eV below the conduction-band bottom.", "Counting from the valence-band top, the study from r²SCAN+rVV10's energies, in the same gap, has (+1/0) at 0.70 eV; (0/−1) at 1.40 eV.", "At a charge of −1, it has 2 I at 1.94 to 1.99 Å, where O had 2 I at 1.98 Å. At a charge of 0, with one unpaired electron and 63% of the atoms' spin on one N, it has 2 I at 1.95 Å, where O had 2 I at 1.98 Å, and lies 0.4 Å off the site. At a charge of +1, it has 2 I at 1.91 Å, where O had 2 I at 1.98 Å, and lies 0.5 Å off the site.", "In the study in r²SCAN, the last hole at a charge of +1 is bound hardly more deeply, if at all, than one that traps itself in the perfect crystal, which gains 0.56 eV with its self-interaction avoided. So it may belong or pass to the host, and that charge may not be stable. HSE06 often makes so wide a gap too narrow, by a few tenths of an eV or, in the widest, by over 2 eV, so levels may lie further from one edge or both than is given, and one just inside the true gap may be missed."], "on_the_method": {"known_error": "Only two deep acceptors' levels were checked, which were 0.06 and 0.13 eV deeper than measured."}}, "run_times": {"this_property": ["Our DFT code, r²SCAN single point (18 atoms, 40 k-points): 10 s on 4 vCPUs (AMD EPYC).", "Our DFT code, r²SCAN single point (18 atoms, 135 k-points): 12 s on 16 vCPUs (AMD EPYC).", "Our DFT code, r²SCAN single point with band energies (18 atoms, 40 k-points, bands at 86 k-points): 11 s on 16 vCPUs (AMD EPYC).", "Our DFT code, r²SCAN single point with band energies, 2 runs (18 atoms, 40 k-points): 13 s (bands at 18 k-points) and 17 s (bands at 26 k-points) on 4 vCPUs (AMD EPYC).", "Our DFT code, HSE06 single point with band energies (18 atoms, 45 k-points, bands at 5 k-points): 2.6 min on 16 vCPUs (AMD EPYC).", "Our DFT code, r²SCAN single point with band energies (18 atoms, 81 k-points, bands at 4 k-points): 16 s on 4 vCPUs (AMD EPYC).", "Our DFT code, r²SCAN DFPT Γ-point phonons, permittivity and Born charges with their ground state (18 atoms, 60 k-points, further k-points of its own for the field's response): 72 s on 16 vCPUs (AMD EPYC).", "Our DFT code, r²SCAN DFPT Γ-point phonons with their ground state (18 atoms, 225 k-points): 93 s on 16 vCPUs (AMD EPYC).", "pydefect, finite-size charge corrections, 12 runs: 2 to 3 s each on 4 vCPUs, summing to 30 s.", "Its runs, timed or not, include those on the perfect crystal, and the semilocal search for the defect's structures."]}}